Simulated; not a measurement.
{"material": "amorphous SiO₂/largely crystalline HfO₂ with an oxide layer of 50% Nb and 50% Ti", "family": "dipole layers between amorphous silica and largely crystalline hafnia", "design": {"dopant": "Nb", "codopant": "Ti", "share": 50}, "added_cations_1e14_per_cm2": {"Nb": 3.63, "Ti": 3.63}, "method": "Learned potentials made this structure. NEP89 quenched the two films, and PET-MAD relaxed them, and then, with every mass set to 25 u, melted the middle of the stack at 5000 K, held it at 3200 K for 4.5 ps, cooled it to 1400 K in 9 ps and then to 100 K, and relaxed it. r²SCAN at 500 eV (PAW, Γ point, dipole correction) then relaxed it for up to 12 steps, towards 0.12 eV/Å. Atoms tagged 0 stayed where the potentials put them, and those tagged 2 moved as one body. The undoped stacks' and crystalline oxides' values were calculated beforehand in the DFT code, with the same PAW files. A threshold shift is the vacuum step of a blank, which is the same stack with a layer of HfO₂, less this stack's.", "check_against_measurements": "This method missed its check: for six elements, differences between mean shifts were 0.32 V off, where 0.25 was allowed and predicting no change gives 0.44. That supports a large change's direction, and not its size. The other quantities are unchecked. No measured shift was compared for Nb. Measured with Ti alone, in other stacks: about +0.25 V for 1 nm of its oxide (Maeng et al., Applied Physics Letters 96, 082905, 2010).", "limits": "There is no silicon channel, gate metal or fixed charge, and the layer was put at the interface by hand. The potentials have no explicit long-range electrostatics. PET-MAD's energies favour large dipoles more than r²SCAN's do, so it probably exaggerates differences between layers. The slab's free faces can set its gap. The melt's height is fixed by an assumed volume for each oxide, which the added thickness mostly repeats.", "note": "This is one small glass. Its step scatters from glass to glass by 0.6 to 1.2 V, depending on the layer, so only the mean of many is a prediction. A state's shares are as the DFT code divides it among the atoms, and another division would give other shares.", "zero_of_the_shifts": "The blank only adds HfO₂ to HfO₂, which should shift nothing, yet its vacuum step lies 0.26 ± 0.05 V from that of the stack with no layer, for an unknown cause. So the zero of these shifts is unsure by about that much, and those from the blank were mostly more negative than the measured ones. This layer's mean shift is negative from the blank and positive from the stack with no layer, so the calculation doesn't show which way it moves a threshold.", "threshold_shift_of_all_cells_V": {"mean": -0.101, "standard_error": 0.06, "cells": 127, "mean_from_the_stack_with_no_layer": 0.162}, "r2SCAN": {"vacuum_step_hafnia_less_silica_eV": -1.212, "slab_gap_eV": 3.157, "highest_filled_state_shares": {"Si": 0.0, "O": 0.95, "Hf": 0.03, "Nb": 0.02, "Ti": 0.01}, "lowest_empty_state_shares": {"Si": 0.0, "O": 0.27, "Hf": 0.04, "Nb": 0.36, "Ti": 0.33}, "threshold_shift_V": -0.331, "largest_force_left_eV_per_angstrom": 0.071, "dopants": {"Nb": {"effective_coordination_number": 5.3, "oxygen_bond_angstrom": 1.955, "share_of_its_oxygens_on_Si": 0.11, "share_of_its_oxygens_on_Hf": 0.74}, "Ti": {"effective_coordination_number": 4.35, "oxygen_bond_angstrom": 1.865, "share_of_its_oxygens_on_Si": 0.28, "share_of_its_oxygens_on_Hf": 0.67}}, "Si_O_Si_bridges": 44, "oxygens_on_one_Si": 8, "O_O_bonds": 0}, "structure_from_the_learned_potentials": {"cell_angstrom": [10.5, 10.5, 29.0], "elements": "Si O Si Si Si O O O O Si O O Si O O O O O Si O O Si O O Si Si O Si O Si O O O O Si O O Si O Si O O O Si Si O Si Si Si O Si O O O Si O O O O O O O O Si O O O O O Si O O Hf O Hf O O O O O O Hf O O O Hf Hf O Hf O O Hf Hf Hf O O Hf O Hf O O Hf Hf Hf O Hf O O O Hf O O Hf Hf Hf O O O O O O Hf O O Hf O O O O O O O O O O Hf O O Hf Hf O O O O O Nb O Nb O O O O O O O O O O Nb O O O O Ti Ti O O Ti Ti Nb", "tags": "00001001110001000001110011011001110110111000011011000011100110111100100022121212221221212222211121112112212222112212212112211122222111111211111111111111111111111111111111", "positions_angstrom": [[8.664, 9.329, 6.112], [10.185, 8.838, 6.052], [7.684, 6.596, 5.966], [7.259, 2.282, 8.392], [8.86, 8.512, 10.984], [2.057, 10.131, 6.034], [5.978, 1.662, 7.598], [1.021, 4.094, 12.647], [2.376, 5.894, 11.29], [2.774, 2.347, 9.003], [9.453, 3.037, 5.119], [3.985, 9.291, 7.509], [4.941, 5.082, 6.139], [10.342, 0.293, 9.426], [10.035, 4.465, 7.368], [1.264, 8.725, 8.097], [8.048, 9.364, 7.633], [1.68, 3.224, 8.165], [7.469, 8.053, 8.432], [6.094, 9.162, 12.664], [3.507, 7.374, 9.34], [2.472, 0.404, 11.374], [6.226, 5.941, 5.622], [8.746, 0.332, 5.502], [5.188, 4.4, 9.102], [3.746, 6.53, 10.715], [8.416, 2.32, 7.276], [9.129, 0.836, 10.419], [4.099, 3.22, 9.224], [5.539, 1.998, 6.052], [4.389, 0.881, 5.782], [10.16, 6.05, 11.949], [10.345, 8.352, 10.332], [7.928, 1.552, 9.639], [3.386, 0.126, 6.823], [2.428, 1.786, 10.505], [0.546, 4.778, 9.881], [2.026, 5.938, 5.986], [8.439, 10.046, 11.081], [4.806, 9.165, 11.66], [6.667, 3.704, 9.005], [6.88, 1.986, 5.129], [7.811, 8.13, 5.364], [4.512, 8.522, 8.81], [0.859, 4.606, 8.282], [9.628, 1.673, 11.71], [1.126, 3.802, 14.253], [1.22, 8.806, 6.476], [0.919, 5.185, 11.423], [4.889, 5.403, 10.367], [9.922, 4.499, 5.739], [8.8, 5.603, 5.344], [1.813, 5.718, 7.587], [5.887, 7.891, 8.291], [9.242, 6.64, 13.14], [0.272, 2.385, 14.525], [4.244, 7.63, 11.81], [4.932, 5.23, 7.742], [3.539, 5.602, 5.52], [2.078, 9.713, 10.341], [1.442, 0.472, 12.613], [0.9, 5.006, 5.223], [5.02, 9.438, 10.07], [0.746, 9.404, 9.482], [7.839, 7.806, 9.968], [8.691, 8.011, 12.492], [4.967, 3.49, 5.828], [1.839, 7.519, 5.733], [3.85, 10.413, 12.084], [8.409, 1.913, 5.705], [7.998, 6.759, 7.58], [3.024, 1.074, 8.066], [6.293, 5.239, 22.355], [7.404, 3.489, 22.065], [9.971, 0.112, 19.723], [10.126, 10.487, 21.867], [6.455, 3.566, 18.318], [7.735, 1.74, 23.879], [0.129, 8.523, 16.847], [4.926, 1.737, 23.831], [10.125, 3.482, 21.863], [3.628, 10.486, 23.454], [5.837, 0.662, 17.889], [2.156, 10.486, 22.062], [7.406, 10.491, 22.066], [10.002, 6.744, 19.644], [1.041, 1.736, 22.344], [0.852, 5.202, 20.208], [1.043, 8.736, 22.347], [2.484, 8.738, 23.877], [2.484, 1.739, 23.87], [8.88, 3.487, 23.452], [1.043, 5.235, 22.345], [4.919, 3.463, 19.74], [3.643, 5.188, 19.854], [6.093, 1.69, 20.2], [6.294, 8.741, 22.353], [3.327, 8.964, 20.004], [4.527, 7.257, 19.738], [6.124, 5.265, 20.253], [4.877, 10.489, 21.871], [2.281, 5.07, 18.421], [9.157, 9.772, 16.31], [8.88, 10.489, 23.454], [7.737, 5.238, 23.881], [3.978, 3.411, 15.994], [10.178, 1.738, 23.824], [4.927, 5.238, 23.83], [2.155, 6.986, 22.063], [6.29, 1.74, 22.354], [2.83, 7.142, 18.342], [5.605, 4.017, 15.075], [3.629, 6.986, 23.455], [3.626, 3.486, 23.454], [7.553, 1.754, 18.219], [10.123, 6.986, 21.863], [4.927, 8.736, 23.827], [5.772, 6.81, 15.158], [2.484, 5.236, 23.876], [8.798, 1.824, 19.828], [3.345, 0.323, 18.282], [8.883, 6.987, 23.455], [7.737, 8.743, 23.881], [0.817, 1.76, 20.278], [10.064, 3.476, 19.671], [3.512, 5.236, 16.762], [4.876, 6.987, 21.87], [10.178, 5.235, 23.82], [4.876, 3.487, 21.872], [2.156, 3.488, 22.059], [10.179, 8.732, 23.823], [1.152, 3.315, 18.345], [7.738, 5.609, 16.721], [8.594, 10.212, 18.33], [8.211, 7.214, 18.865], [2.043, 9.134, 18.36], [3.827, 1.412, 15.893], [7.405, 6.99, 22.07], [4.88, 10.46, 19.714], [3.966, 7.283, 16.48], [0.407, 8.671, 19.912], [5.92, 8.748, 20.25], [4.468, 8.809, 15.066], [5.534, 6.441, 18.095], [0.42, 6.1, 17.892], [6.995, 5.239, 15.067], [8.206, 3.652, 15.041], [7.197, 5.647, 18.602], [10.025, 6.951, 14.487], [3.582, 3.138, 18.102], [9.06, 3.395, 17.8], [0.343, 4.606, 15.46], [2.67, 3.623, 14.58], [9.711, 10.358, 14.406], [4.884, 8.757, 17.777], [8.705, 1.356, 16.429], [6.195, 10.424, 15.361], [8.777, 5.041, 19.827], [6.308, 8.772, 14.528], [0.881, 0.347, 18.318], [2.122, 6.926, 15.556], [7.881, 5.794, 13.467], [7.907, 8.477, 15.493], [10.384, 1.027, 13.286], [2.276, 1.803, 18.912], [3.508, 1.832, 20.22], [2.782, 9.198, 16.538], [0.484, 6.774, 16.035], [9.481, 3.072, 16.042], [4.517, 10.304, 16.521]]}, "structure_after_r2SCAN": {"cell_angstrom": [10.5, 10.5, 29.0], "elements": "Si O Si Si Si O O O O Si O O Si O O O O O Si O O Si O O Si Si O Si O Si O O O O Si O O Si O Si O O O Si Si O Si Si Si O Si O O O Si O O O O O O O O Si O O O O O Si O O Hf O Hf O O O O O O Hf O O O Hf Hf O Hf O O Hf Hf Hf O O Hf O Hf O O Hf Hf Hf O Hf O O O Hf O O Hf Hf Hf O O O O O O Hf O O Hf O O O O O O O O O O Hf O O Hf Hf O O O O O Nb O Nb O O O O O O O O O O Nb O O O O Ti Ti O O Ti Ti Nb", "tags": "00001001110001000001110011011001110110111000011011000011100110111100100022121212221221212222211121112112212222112212212112211122222111111211111111111111111111111111111111", "positions_angstrom": [[8.664, 9.329, 6.112], [10.185, 8.838, 6.052], [7.684, 6.596, 5.966], [7.259, 2.282, 8.392], [8.874, 8.62, 10.988], [2.057, 10.131, 6.034], [5.978, 1.662, 7.598], [1.033, 4.109, 12.53], [2.552, 5.808, 11.26], [2.788, 2.356, 8.997], [9.453, 3.037, 5.119], [3.985, 9.291, 7.509], [4.941, 5.082, 6.139], [10.367, 0.339, 9.359], [10.035, 4.465, 7.368], [1.264, 8.725, 8.097], [8.048, 9.364, 7.633], [1.68, 3.224, 8.165], [7.469, 8.053, 8.432], [6.273, 9.269, 12.404], [3.536, 7.358, 9.342], [2.504, 0.401, 11.349], [6.226, 5.941, 5.622], [8.746, 0.332, 5.502], [5.219, 4.402, 9.093], [3.872, 6.536, 10.706], [8.416, 2.32, 7.276], [9.198, 0.928, 10.374], [4.107, 3.244, 9.219], [5.539, 1.998, 6.052], [4.389, 0.881, 5.782], [10.462, 6.293, 11.834], [10.323, 8.415, 10.292], [7.902, 1.495, 9.62], [3.386, 0.126, 6.823], [2.467, 1.795, 10.502], [0.576, 4.811, 9.86], [2.026, 5.938, 5.986], [8.63, 10.174, 11.216], [4.875, 9.216, 11.602], [6.693, 3.705, 8.995], [6.88, 1.986, 5.129], [7.811, 8.13, 5.364], [4.512, 8.522, 8.81], [0.859, 4.606, 8.282], [9.742, 1.882, 11.552], [1.297, 3.794, 14.102], [1.22, 8.806, 6.476], [1.055, 5.227, 11.35], [5.024, 5.426, 10.355], [9.922, 4.499, 5.739], [8.8, 5.603, 5.344], [1.813, 5.718, 7.587], [5.887, 7.891, 8.291], [9.416, 6.654, 12.98], [0.477, 2.383, 14.43], [4.353, 7.661, 11.778], [4.932, 5.23, 7.742], [3.539, 5.602, 5.52], [2.093, 9.724, 10.308], [1.427, 0.449, 12.545], [0.9, 5.006, 5.223], [4.989, 9.506, 10.008], [0.754, 9.443, 9.457], [7.815, 7.957, 9.985], [8.681, 8.013, 12.473], [4.967, 3.49, 5.828], [1.839, 7.519, 5.733], [3.876, 10.415, 12.072], [8.409, 1.913, 5.705], [7.998, 6.759, 7.58], [3.024, 1.074, 8.066], [6.641, 5.239, 21.975], [7.753, 3.49, 21.684], [10.27, 0.127, 19.373], [10.474, 10.487, 21.487], [6.526, 3.486, 17.834], [8.084, 1.74, 23.498], [0.446, 8.57, 16.569], [5.275, 1.737, 23.45], [10.473, 3.482, 21.482], [3.977, 10.487, 23.073], [6.111, 0.604, 17.563], [2.505, 10.486, 21.681], [7.755, 10.492, 21.685], [10.32, 6.775, 19.304], [1.39, 1.736, 21.964], [1.198, 5.206, 19.824], [1.391, 8.737, 21.966], [2.833, 8.738, 23.496], [2.832, 1.739, 23.49], [9.229, 3.487, 23.071], [1.391, 5.236, 21.965], [5.15, 3.48, 19.365], [3.956, 5.196, 19.459], [6.434, 1.7, 19.814], [6.642, 8.741, 21.973], [3.631, 8.95, 19.614], [4.871, 7.274, 19.328], [6.492, 5.144, 19.861], [5.225, 10.49, 21.49], [2.565, 5.07, 18.043], [9.398, 9.781, 16.128], [9.228, 10.489, 23.073], [8.086, 5.238, 23.5], [4.252, 3.398, 15.651], [10.527, 1.738, 23.443], [5.276, 5.238, 23.449], [2.504, 6.987, 21.682], [6.639, 1.74, 21.974], [3.143, 7.128, 17.946], [5.811, 3.944, 14.592], [3.978, 6.986, 23.074], [3.975, 3.487, 23.073], [7.722, 1.793, 18.002], [10.472, 6.986, 21.483], [5.275, 8.736, 23.446], [6.088, 6.788, 14.698], [2.832, 5.237, 23.495], [9.126, 1.851, 19.478], [3.603, 0.308, 17.899], [9.231, 6.987, 23.074], [8.085, 8.743, 23.5], [1.141, 1.785, 19.9], [10.335, 3.52, 19.349], [3.86, 5.238, 16.393], [5.224, 6.987, 21.49], [10.527, 5.235, 23.44], [5.224, 3.487, 21.491], [2.504, 3.489, 21.678], [10.527, 8.732, 23.442], [1.312, 3.315, 17.913], [7.914, 5.566, 16.289], [8.839, 10.145, 18.101], [8.593, 7.139, 18.372], [2.326, 9.124, 17.96], [4.139, 1.4, 15.561], [7.753, 6.99, 21.69], [5.138, 10.448, 19.349], [4.243, 7.278, 16.075], [0.735, 8.691, 19.56], [6.237, 8.762, 19.867], [4.824, 8.805, 14.718], [5.939, 6.417, 17.78], [0.735, 6.132, 17.57], [7.202, 5.152, 14.658], [8.438, 3.537, 14.785], [7.597, 5.541, 18.227], [10.115, 6.974, 14.359], [3.745, 3.166, 17.735], [9.079, 3.667, 17.611], [0.558, 4.654, 15.278], [2.856, 3.602, 14.328], [9.679, 10.435, 14.195], [5.15, 8.717, 17.408], [9.072, 1.437, 16.367], [6.526, 10.424, 15.05], [9.108, 5.121, 19.637], [6.685, 8.76, 14.228], [1.144, 0.357, 17.932], [2.376, 6.906, 15.185], [8.194, 5.597, 13.099], [8.143, 8.462, 15.398], [10.398, 1.138, 13.146], [2.516, 1.798, 18.513], [3.817, 1.818, 19.808], [3.073, 9.176, 16.132], [0.756, 6.812, 15.761], [9.684, 3.158, 15.9], [4.822, 10.284, 16.159]]}, "run_times": ["melt and quench of 2 cells with the learned potential PET-MAD, 64 runs (170 atoms): 3,146 to 6,176 s each on 4 vCPUs (AMD EPYC, Intel Xeon).", "r²SCAN relaxation, 128 runs (170 atoms): 121 to 944 s each on 16 vCPUs (AMD EPYC, Intel Xeon).", "HSE06 single point, 4 runs (170 atoms): 525 to 1,645 s each on 16 vCPUs (AMD EPYC, Intel Xeon)."]}